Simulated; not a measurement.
{"formula": "Mg2AgGa2", "space_group": "P4/mbm", "property": "plasma frequency and Fermi velocity", "method": {"name": "r²SCAN", "program": "The DFT code and BoltzTraP2 26.3.1", "known_error": "In our tests on 28 metals, its plasma frequencies missed the measured ones by 13% in the median and were mostly too high, most of all in the magnets Fe and FeSn, at 1.7 and 2.6 times the measured."}, "notes": ["BoltzTraP2 interpolated the bands from 704 irreducible k-points. The sums over the Fermi surface are at 300 K, without spin–orbit coupling. The plasma frequency is Drude's, unscreened. All electrons are taken to have one mean free path λ, which isn't calculated. Correlations that make electrons heavier are left out."], "structure": {"cell": {"a": 6.711, "c": 4.175}, "sites": [["Mg", "4g", 0.1687, 0.6687, 0], ["Ag", "2b", 0, 0, 0.5], ["Ga", "4h", 0.3669, 0.8669, 0.5]], "relaxed_in": "r²SCAN", "starting_structure": "a calculated one from the Alexandria database"}, "values": {"plasma_frequency_eV": 6.22, "rms_fermi_velocity_1e5_m_per_s": 9.75, "resistivity_times_mean_free_path_1e-16_ohm_m2": 13.2, "lowest_plasma_frequency_eV": 5.49, "highest_plasma_frequency_eV": 7.47, "resistivity_times_mean_free_path_along_best_axis_1e-16_ohm_m2": 9.82, "resistivity_times_mean_free_path_along_worst_axis_1e-16_ohm_m2": 15.9}, "ground_state": {"method": "r²SCAN", "program": "dft", "energy_above_hull_meV_per_atom": 41, "magnetic_order": "none"}, "notes_on_the_results": {"notes": ["The plasma frequency is 5.49 eV in the ab plane and 7.47 along c, with a root mean square of 6.22. On their own k-mesh, these sums have 0.29 states per eV and atom at the Fermi level.", "The resistivity times λ is 15.9 × 10⁻¹⁶ Ω m² in the ab plane and 9.82 along c, with a harmonic mean of 13.2."]}, "run_times": {"this_property": ["r²SCAN single point with band energies (10 atoms, 250 k-points, bands at 54 k-points): 19 s on 4 vCPUs (Intel Xeon).", "r²SCAN single point with band energies, 6 runs (10 atoms, 250 k-points): from 6 s (bands at 120 k-points) to 15 s (bands at 704 k-points) on 16 vCPUs (AMD EPYC), summing to 63 s.", "BoltzTraP2, band interpolation and Boltzmann transport, 4 runs (10 atoms, 6 bands): from 10 s (54 irreducible k-points) to 14 s (288 irreducible k-points) on 4 vCPUs (Intel Xeon), summing to 49 s.", "Together these used 21 vCPU-minutes."]}}